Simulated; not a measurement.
{"formula": "SrNb6Sn6", "space_group": "P6/mmm", "property": "Mössbauer parameters", "of": {"nucleus": "119Sn"}, "method": {"name": "r²SCAN", "program": "dft", "known_error": "In our tests its isomer shifts missed 27 measured ones by 0.12 mm/s on average, and its splittings were typically a quarter off, and too large for tin(II)."}, "notes": ["The parameters are for atoms at rest. Velocities are for the γ ray of 23.87 keV. The splitting has the sign of eQVzz, for the excited level's tabulated quadrupole moment Q of −132 mb (Stone, IAEA, INDC(NDS)-0833, 2021). A site's number counts its element's sites in the structure's order.", "The isomer shift is against CaSnO₃ or SnO₂, from the density at the nucleus by a straight line that is fitted to the measured shifts of 27 sites. How well it ranks similar crystals hasn't been tested.", "Spin–orbit coupling is left out, which can move the gradients at and beside Sn. In our tests it moved some heavy elements' by next to nothing, and Bi's in Bi₂Se₃ by over half."], "values": {"sites": {"Sn1": {"isomer_shift_mm_per_s": 1.77, "quadrupole_splitting_mm_per_s": 1.56, "Vzz_1e21_V_per_m2": -18.9, "asymmetry": 0, "Vzz_axis": "along c"}, "Sn2": {"isomer_shift_mm_per_s": 1.91, "quadrupole_splitting_mm_per_s": 2.18, "Vzz_1e21_V_per_m2": -26.3, "asymmetry": 0, "Vzz_axis": "along c"}, "Sn3": {"isomer_shift_mm_per_s": 1.82, "quadrupole_splitting_mm_per_s": -2.32, "Vzz_1e21_V_per_m2": 28.0, "asymmetry": 0, "Vzz_axis": "along c (towards a neighbouring Sr)"}}, "mean_isomer_shift_mm_per_s": 1.83}, "structure": {"cell": {"a": 5.818, "c": 9.726}, "sites": [["Sr", "1a", 0, 0, 0], ["Nb", "6i", 0.5, 0, 0.2521], ["Sn", "2c", "1/3", "2/3", 0], ["Sn", "2d", "1/3", "2/3", 0.5], ["Sn", "2e", 0, 0, 0.3183]], "relaxed_in": "r²SCAN", "starting_structure": "a guess, made by putting other elements into another crystal's structure, and relaxing or resizing it with learned potentials"}, "ground_state": {"method": "r²SCAN", "program": "dft", "energy_above_hull_meV_per_atom": 29, "magnetic_order": "none"}, "notes_on_the_results": {"notes": ["By Löwdin's projections, Sn1's valence shell holds 1.26 s and 2.85 p electrons, of which the p orbital along the axis of Vzz holds 1.07 electrons, and the two across it 0.89 each on average; Sn2's valence shell holds 1.36 s and 2.70 p electrons, of which the p orbital along the axis of Vzz holds 1.08 electrons, and the two across it 0.81 each on average; Sn3's valence shell holds 1.33 s and 2.83 p electrons, of which the p orbital along the axis of Vzz holds 0.76 electrons, and the two across it 1.03 each on average. These counts move charge from anions to cations, so they compare only between sites with like neighbours, and to about 0.03 electron. In our tests such counts followed large changes of a gradient, but not always those of about 10%. In a few test crystals an s electron was worth about +3.6 mm/s of shift, and a p electron −0.4."]}, "run_times": {"this_property": ["r²SCAN single point with electric field gradients (13 atoms, 847 k-points): 9 s on 16 vCPUs (AMD EPYC).", "r²SCAN single point with electric field gradients (13 atoms, 405 k-points): 18 s on 4 vCPUs (AMD EPYC).", "r²SCAN single point (13 atoms, 405 k-points): 27 s on 4 vCPUs (AMD EPYC).", "Together these used 5.4 vCPU-minutes."]}}